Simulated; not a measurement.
{"formula": "C7H5F2NO", "space_group": "P2_1/c", "property": "relaxed structure and formation energy", "method": {"name": "r²SCAN+rVV10", "program": "dft", "known_error": "On molecular and organic crystals with hydrogen in our tests, none with a Hubbard U, it put 14 formation energies 0.1 eV per atom below their measured enthalpies, and made volumes 5% too small, on average. Its competing phases and elements may have used any of our builds. Put on one zero, their energies agreed within 0.13 meV per atom in nine of ten, but about one magnetic run in fifty ended in another state."}, "notes": ["The hull is built from a list of measured and predicted phases of these elements, in the same method. Most of those were relaxed by a learned potential and then loosely by DFT, which in a few left the potential's cell as it was.", "The formation energy leaves out zero-point energy, which matters with so much hydrogen, and in our tests those of compounds rich in N–H bonds lay 0.06 to 0.19 eV per atom below their measured enthalpies.", "The cohesive energy is relative to free atoms, and not to free molecules.", "An organic compound can lie far above the hull and still keep, since its bonds change only over high barriers.", "The groups are judged by their atoms' distances, and leave out bonds to metals.", "A label such as C1 counts that element's sites, in the structure's order.", "The formation energy is relative to graphite, H₂ molecules, O₂ molecules, N₂ molecules and F₂ molecules.", "Our list of phases has no other structure of this formula, so none was compared.", "In a crystal of molecules, the gap in r²SCAN+rVV10 was typically 35 to 45% narrower than by G₀W₀ in our tests."], "structure": {"cell": {"a": 5.128, "b": 12.19, "c": 11.312, "beta": 117.65}, "sites": [["C", "4e", 0.0584, 0.1653, 0.0508], ["C", "4e", 0.1109, 0.2189, 0.5996], ["C", "4e", 0.0885, 0.5406, 0.8841], ["C", "4e", 0.1225, 0.6457, 0.934], ["C", "4e", 0.1923, 0.0047, 0.7042], ["C", "4e", 0.3873, 0.1779, 0.6883], ["C", "4e", 0.4336, 0.0732, 0.7407], ["H", "4e", 0.2227, 0.5772, 0.2452], ["H", "4e", 0.2159, 0.0402, 0.985], ["H", "4e", 0.2774, 0.0127, 0.4152], ["H", "4e", 0.4273, 0.1594, 0.0209], ["H", "4e", 0.3455, 0.5479, 0.6904], ["O", "4e", 0.1541, 0.614, 0.4523], ["N", "4e", 0.2439, 0.121, 0.0121], ["F", "4e", 0.3957, 0.6784, 0.0224], ["F", "4e", 0.3771, 0.7557, 0.2724]], "relaxed_in": "r²SCAN+rVV10", "before_relaxation": {"source": "a measured one from the Crystallography Open Database", "space_group": "P2_1/c", "cell": {"a": 5.14, "b": 12.118, "c": 11.792, "beta": 112.48}, "sites": [["C", "4e", 0.0431, 0.1658, 0.0499], ["C", "4e", 0.0913, 0.2189, 0.6015], ["C", "4e", 0.0974, 0.5377, 0.8814], ["C", "4e", 0.1264, 0.6423, 0.9305], ["C", "4e", 0.1618, 0.0073, 0.7056], ["C", "4e", 0.3456, 0.1829, 0.6886], ["C", "4e", 0.3865, 0.0798, 0.7417], ["H", "4e", 0.1856, 0.5643, 0.241], ["H", "4e", 0.214, 0.0525, 0.9925], ["H", "4e", 0.2513, 0.0124, 0.4066], ["H", "4e", 0.396, 0.1559, 0.028], ["H", "4e", 0.4357, 0.5591, 0.6985], ["O", "4e", 0.1738, 0.6159, 0.4594], ["N", "4e", 0.239, 0.1225, 0.0161], ["F", "4e", 0.3804, 0.6709, 0.0157], ["F", "4e", 0.4332, 0.7464, 0.2748]]}}, "values": {"formation_energy_eV_per_atom": -0.438, "energy_above_hull_meV_per_atom": 283, "cohesive_energy_eV_per_atom": 5.13, "band_gap_eV": 3.92, "gap_is_direct": true, "least_direct_gap_eV": 3.92, "density_g_per_cm3": 1.67, "volume_Å3_per_atom": 9.79, "magnetic_order": "none", "covalent_groups_of_non_metals_per_formula_unit": {"C7H5F2NO": 1}, "dimensions_of_bonding": 0, "is_polar": false, "nearest_neighbours_Å": {"H–N": 1.01, "C–H": 1.08, "C–O": 1.24, "C–F": 1.35, "C–C": 1.38}, "neighbours": {"C1": "1 O at 1.24 Å, 1 N at 1.33 Å (O–C–N 122°) and 1 C at 1.49 Å", "C2": "3 C (1 at 1.39, 1 at 1.40 and 1 at 1.49 Å)", "C3, C5 and C7": "1 H at 1.08 Å and 2 C at 1.38 to 1.39 Å (C–C–C 118 to 121°)", "C4 and C6": "1 F at 1.35 Å and 2 C at 1.38 to 1.40 Å", "H1, H3 and H5": "1 C at 1.08 Å", "H2": "1 N at 1.02 Å, facing 1 O at 1.91 Å (N–H···O 173°)", "H4": "1 N at 1.01 Å, facing 1 O at 2.10 Å (N–H···O 137°)", "O": "1 C at 1.24 Å", "N": "2 H at 1.01 and 1.02 Å (118° apart) and 1 C at 1.33 Å", "F1 and F2": "1 C at 1.35 Å"}, "lowest_mixture_of_other_formulas": [{"formula": "NH4HF2", "space_group": "Pmna", "share_of_atoms": 0.5, "formation_energy_eV_per_atom": -1.183, "structure_is_from": "the Materials Project"}, {"formula": "C", "share_of_atoms": 0.406}, {"formula": "CO2", "space_group": "Pa-3", "share_of_atoms": 0.094, "formation_energy_eV_per_atom": -1.384, "structure_is_from": "the Materials Project"}], "energy_above_that_mixture_meV_per_atom": 283}, "measured": ["Measured at 150 K: a = 5.140 Å, b = 12.118 Å, c = 11.792 Å and β = 112.48° (Mukherjee et al., CrystEngComm, 2013; COD 7210156). The relaxed volume is 7.7% smaller. In the measured cell, the relaxed fractional coordinates put the farthest atom 0.46 Å from its measured place."], "notes_on_the_results": {"notes": ["DFT reaches this structure both by itself and after a learned potential has taken the relaxation's first steps. No distortion of lower symmetry was looked for, except any that an order of spins or orbitals brings, so the crystal may be unstable against one.", "Its volume ends 8% smaller than in the measured structure from which it began. The calculation leaves out thermal and zero-point expansion.", "The strongest bonds, judged by their lengths, form separate C₇H₅ONF₂ groups, and the shortest contact between those is H–O at 1.91 Å. Between atoms other than H it is F–F at 2.90 Å.", "No moments survive from a start with parallel spins.", "The band gap is direct, at the zone-boundary point k = (0.5, 0, −1). The valence bands are as high at the zone-boundary point k = (0.5, 0.5, −1), to within 0.01 eV. Here k is in the reciprocal axes of the conventional cell."]}, "run_times": {"relaxation_and_ground_state": ["The learned potential PET-MAD, first guess at the structure, which DFT may not use (64 atoms): 44 s on 4 vCPUs (AMD EPYC).", "r²SCAN+rVV10 single point, 2 runs (64 atoms, spin-polarised): 28 s (12 k-points) and 28 s (20 k-points) on 16 vCPUs (Intel Xeon).", "r²SCAN+rVV10 relaxation, 5 runs (64 atoms): from 21 s (12 k-points, 3 steps) to 60 s (12 k-points, 14 steps) on 16 vCPUs (Intel Xeon), summing to 3.0 min.", "r²SCAN+rVV10 single point with band energies, 2 runs (64 atoms, 20 k-points): 29 s (bands at 62 k-points) and 40 s (bands at 39 k-points) on 16 vCPUs (Intel Xeon).", "Together these used 84 vCPU-minutes."]}}